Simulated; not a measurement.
{"subject": "Diffusion of one Cu adatom on one layer of pseudomorphic Co on Ru(0001)", "series": ["Adatoms on one layer of pseudomorphic Co on Ru(0001), in which the adatom changes", "Cu adatoms on Ru(0001), with a pseudomorphic cap beneath them, in which the cap changes"], "substrate": "The cell has Co₁₆Ru₄₈ and one adatom, in 10.76 × 10.76 Å at 60°, and is 21.9 Å high. It was cut from the hcp crystal (a = 2.691 Å in PBEsol, and r²SCAN+rVV10's c/a of 1.577), with close-packed rows along x, and its lowest 32 atoms are held. The added element's arrangement is a chosen model, begun on the sites that continue the metal's own stacking, and wasn't compared with others, such as mixed, clustered or misfitted ones. In PBEsol the slab's moments of over 0.3 μB are all parallel. The clean slab was relaxed in each semilocal method, also from one random shake, which found nothing lower by over 0.02 eV. No other reconstruction was tried, whatever the real face does.", "method": {"PBEsol": "Plane-wave PAW in the DFT code, with a cutoff of 420 eV (the middle of a smooth one), 3 × 3 k-points centred on Γ, Gaussian smearing of 0.15 eV extrapolated to zero, and a dipole correction. Spin is collinear, with a free moment. Each site and saddle is converged to 0.03 eV/Å on DFT's own forces, and each saddle's DFT curvature along its path is negative or nearly zero, unless a doubt says otherwise. Forces had an SCF tolerance of 1e-6 eV an atom, which is looser than the default. Each energy had the default, and the program's search for lower electronic states. In a magnetic slab that search keeps the order of the slab's moments.", "r²SCAN+rVV10": "Converged in the same way at its own lattice constant (+0.2%), with a cutoff of 510 eV. PBEsol's points didn't give its barriers, so it had a search of its own, from those paths.", "RPBE": "Converged in the same way at its own lattice constant (+1.6%), with a cutoff of 420 eV. Its points began at PBEsol's, and it had no search of its own for other sites or paths.", "search": "The learned potential PET-OMat-S v1.0.0, corrected to this case's 10 PBEsol points, proposed the structures. From 6 unlike places it found 2 sites and traced 1 path between sites, and 4 exchanges with one surface atom, of which DFT followed the lowest if it came within about 0.6 eV of the hops. Every energy here is DFT's, but which sites a saddle joins, and the stability of each point in other directions, rest on that corrected potential. An exchange that DFT didn't follow can still end far below the adatom's lowest site.", "left_out": "The energies have no zero-point or thermal part, and no spin–orbit coupling. The cell is neutral, and the surface has no defects but those named."}, "known_errors": ["No measurement on a strained, capped, alloyed or partly covered metal was compared. Against 87 measured barriers on flat faces, mostly of metals, r²SCAN+rVV10's median error is 26% (0.08 eV), more often too high than too low, which misses our mark of 20%. Between cases that share an adatom or a substrate and differ by over 0.1 eV, it has the right order in 169 of 186 pairs, with a mean error of 47% of the mean difference. The measurements have errors too, and those of different laboratories sometimes differ severalfold. On the 67 that all three have, the median errors are 25% in r²SCAN+rVV10, 26% in PBEsol and 19% in RPBE.", "Against 26 measured adsorption energies of metal atoms, nearly all on metals, r²SCAN+rVV10's median error is 26% (0.53 eV; always guessing the measured median gives 15%), and it binds too strongly in 21. That misses our mark of 10%.", "A harder search from other starts, begun on another potential, was made for 24 random cases of this sort. It changed none of 31 barriers by over 0.03 eV, and 2 more had a value in only one of the searches. Rearranged structures are only met by chance, and it met one over 0.1 eV below the usual search's lowest in 1 of those cases. In one its lowest site was 1.6 eV (20%) higher.", "In 15 random cases on flat metals, two more layers with a finer k-mesh and more vacuum changed barriers by a mean of 0.01 eV (2% of their mean size) and at most 0.03 eV, and adsorption energies by a mean of 0.04 eV (1% or less of their mean size) and at most 0.14 eV. In 1 case the larger cell gave no barrier. In one more the two cells' lowest sites were unlike structures, 2.8 eV apart.", "In 11 random cases on flat metals, a wider cell changed barriers by a mean of 0.01 eV (3% of their mean size) and at most 0.07 eV, and adsorption energies by a mean of 0.04 eV (1% of their mean size) and at most 0.11 eV. In one more the two cells' lowest sites were unlike structures, 1.1 eV apart."], "meanings": "An adsorption energy is from the clean slab and the free atom, and is negative where the atom binds. A barrier for hopping is the highest saddle on the lowest route that was found from the adatom's lowest site to a copy of it, less that site's energy. A structure counts as rearranged, and not as a site, if an atom of the slab has left its place, or if the adatom lies over 2 Å below where it would touch the slab from above (by covalent radii). In an exchange the adatom takes a surface atom's place, and that atom becomes the adatom. Its barrier also counts from the lowest site.", "doubts": ["Some of these results are doubtful; see the notes after them."], "energies_eV": {"barrier for hopping, in the easiest direction": {"PBEsol": 0.096, "r²SCAN+rVV10": 0.1, "RPBE": 0.078}, "barrier for exchange with a surface atom": {"r²SCAN+rVV10": 0.516}, "adsorption energy": {"PBEsol": -3.481, "r²SCAN+rVV10": -3.479, "RPBE": -2.603}}, "agreement_between_methods": ["The barrier for hopping spans 0.022 eV among these 3 methods, or 24% of their mean size.", "The adsorption energy spans 0.878 eV among these 3 methods, or 28% of their mean size.", "The separate search in r²SCAN+rVV10 found the directions unlike, with a barrier of 0.160 eV in any but the easiest.", "They agree on the sign of each energy that more than one of them gives."], "rates_per_second": {"about": "At 25, 100, 250 and 400 °C, for crossing one copy of that saddle from the site that its barrier counts from, by transition-state theory with no tunnelling or recrossing. Every method takes PBEsol's prefactors, which treat the adatom alone, on a held slab, as a quantum harmonic oscillator. The prefactors haven't been checked against measurements, and an error of 0.1 eV in a barrier changes a rate 49-fold at 25 °C and 5.6-fold at 400 °C.", "hopping, in the easiest direction": {"prefactor": "2.2e12, 2.2e12, 2.2e12, 2.2e12 (from vibrations of 3.0, 3.0 and 5.3 THz at the site, and 3.9 and 5.4 THz across the saddle)", "note": "The barrier is under 3 kT from 100 °C in PBEsol and RPBE, and from 250 °C in r²SCAN+rVV10. The motion is then no longer by separate hops, and the rate is only a scale.", "PBEsol": "5.3e10, 1.1e11, 2.7e11, 4.3e11", "r²SCAN+rVV10": "4.6e10, 1.0e11, 2.4e11, 4.0e11", "RPBE": "1.1e11, 2.0e11, 4.0e11, 5.8e11", "fastest_over_slowest": "2.4, 2, 1.6, 1.5"}, "exchange with a surface atom": {"prefactor": "2.2e12, 2.2e12, 2.2e12, 2.2e12 (assumed to be that for hopping in the easiest direction, so these rates may be tenfold off or more)", "r²SCAN+rVV10": "4.2e3, 2.4e5, 2.4e7, 3.1e8"}}, "routes_in_PBEsol": {"barrier for hopping, in the easiest direction": "Routes of this height span the whole plane. On the corrected potential one of them has 2 moves, of 1.6 and 1.6 Å, and advances by (-1.4, -2.3) Å."}, "sites_and_saddles_in_PBEsol": {"lowest site": {"place": "an hcp hollow (above an atom of the second layer)", "nearest_neighbours_A": "3 Co at 2.35", "height_over_the_clean_slab's_outermost_atom_A": 1.69, "most_displaced_atom_of_the_slab": "Co, by 0.09 Å", "adatom's_Bader_charge_e": -0.08, "adatom's_Hirshfeld_moment_muB_along_the_top_layer's": 0.11, "change_in_the_work_function_eV": -0.12, "atoms_around_the_adatom_A": "Cu 0.00 0.00 0.00; Co -1.42 -0.82 -1.68; Co 0.00 1.65 -1.68; Co 1.43 -0.82 -1.68; Co -2.67 1.54 -1.67; Co 0.00 -3.09 -1.67; Co 2.68 1.54 -1.67; Ru 0.00 0.00 -3.63"}, "saddle of the hop": {"energy_over_the_lowest_site_eV": 0.096, "place": "a bridge", "nearest_neighbours_A": "2 Co at 2.29", "height_over_the_clean_slab's_outermost_atom_A": 1.73, "most_displaced_atom_of_the_slab": "Co, by 0.14 Å", "adatom's_Bader_charge_e": -0.07, "adatom's_Hirshfeld_moment_muB_along_the_top_layer's": 0.06, "change_in_the_work_function_eV": -0.14, "adatom's_rough_share_of_the_motion_along_the_path": 0.97, "atoms_around_the_adatom_A": "Cu 0.00 0.00 0.00; Co -0.71 -1.30 -1.75; Co 0.77 1.26 -1.75; Co -1.91 1.10 -1.69; Co 1.97 -1.14 -1.69; Ru 0.71 -0.41 -3.68; Co -0.62 3.46 -1.73; Co -3.31 -1.19 -1.72; Co 3.40 1.15 -1.72; Co 0.71 -3.52 -1.72"}, "other site 1": {"energy_over_the_lowest_site_eV": 0.016, "place": "an fcc hollow (above no atom of the second layer)", "nearest_neighbours_A": "3 Co at 2.36", "height_over_the_clean_slab's_outermost_atom_A": 1.7, "most_displaced_atom_of_the_slab": "Co, by 0.09 Å", "adatom's_Bader_charge_e": -0.09, "adatom's_Hirshfeld_moment_muB_along_the_top_layer's": 0.05, "change_in_the_work_function_eV": -0.12, "atoms_around_the_adatom_A": "Cu 0.00 0.00 0.00; Co -1.42 0.82 -1.69; Co 1.43 0.82 -1.69; Co 0.00 -1.65 -1.69; Co 0.00 3.07 -1.68; Co -2.66 -1.54 -1.68; Co 2.66 -1.54 -1.68; Ru -1.34 -0.78 -3.65; Ru 0.00 1.55 -3.65; Ru 1.35 -0.78 -3.65"}}, "in_the_other_searches": {"r²SCAN+rVV10": {"lowest site": {"place": "an hcp hollow (above an atom of the second layer)", "nearest_neighbours_A": "2 Co at 2.30, 1 Co at 2.31", "size_of_the_adatom's_moment_muB": 0.06}, "saddle of the easiest hop": {"place": "0.3 Å from a bridge", "nearest_neighbours_A": "2 Co at 2.30, 1 Co at 2.55", "size_of_the_adatom's_moment_muB": 0.1}}}, "clean_surface": {"work_function_eV": {"PBEsol": 4.76, "r²SCAN+rVV10": 4.57, "RPBE": 4.39}, "top_layer's_d_band_centre_from_the_Fermi_level_eV": {"PBEsol": {"Co": -1.24}}, "largest_Hirshfeld_moment_of_an_atom_muB": {"PBEsol": 1.61, "r²SCAN+rVV10": 1.91, "RPBE": 1.73}}, "free_atom": {"moment_muB": {"PBEsol": 1.0, "r²SCAN+rVV10": 1.0, "RPBE": 1.0}}, "notes_on_the_results": {"doubts": ["r²SCAN+rVV10 converged on a lower minimum than the one given, which the search's last paths don't include, so it may have missed a lower site.", "For the saddle of the hop, the program warned in r²SCAN+rVV10 that it couldn't confirm the electronic state as the lowest.", "For the lowest site, saddle of the hop and other site 1, the program warned in RPBE that it couldn't confirm the electronic state as the lowest."]}, "run_times": ["r²SCAN+rVV10 relaxation of a bulk metal in the DFT code (2 atoms): 12 s on 8 vCPUs (AMD EPYC).", "r²SCAN+rVV10 relaxation of a clean slab (64 atoms): 1,597 s on 16 vCPUs (AMD EPYC).", "PBEsol relaxation of a bulk metal in the DFT code (2 atoms): 8 s on 8 vCPUs (AMD EPYC).", "PBEsol relaxation of a clean slab, 2 runs (64 atoms): 40 to 180 s each on 16 vCPUs (AMD EPYC).", "search for sites and paths on the learned potential PET-OMat-S v1.0.0 (65 atoms): 197 s on 8 vCPUs (AMD EPYC).", "PBEsol single points that steer the search in the DFT code, 3 runs (65 atoms): 67 to 160 s each on 16 vCPUs (AMD EPYC, Intel Xeon).", "search for sites and paths on the learned potential PET-OMat-S v1.0.0, corrected to the DFT points so far, 14 runs (65 atoms): 48 to 551 s each on 8 vCPUs (AMD EPYC, Intel Xeon).", "PBEsol points that settle a minimum, and its search for lower states, in the DFT code, 2 runs (65 atoms): 221 to 273 s each on 16 vCPUs (Intel Xeon).", "PBEsol points that settle a saddle, and its search for lower states, in the DFT code (65 atoms): 260 s on 16 vCPUs (Intel Xeon).", "PBEsol single point of a clean slab, with the search for lower states, in the DFT code (64 atoms): 219 s on 16 vCPUs (AMD EPYC).", "PBEsol states of a free atom in the DFT code (1 atoms): 11 s on 8 vCPUs (AMD EPYC).", "PBEsol single points for the adatom's vibrations in the DFT code, 2 runs (65 atoms): 394 to 440 s each on 16 vCPUs (Intel Xeon).", "r²SCAN+rVV10 single point of a clean slab, with the search for lower states, in the DFT code (64 atoms): 666 s on 16 vCPUs (AMD EPYC).", "r²SCAN+rVV10 states of a free atom in the DFT code (1 atoms): 30 s on 8 vCPUs (AMD EPYC).", "r²SCAN+rVV10 points that settle a minimum, and its search for lower states, in the DFT code, 8 runs (65 atoms): 1,392 to 6,699 s each on 16 vCPUs (AMD EPYC, AMD EPYC 9755, Intel Xeon).", "r²SCAN+rVV10 points that settle a saddle, and its search for lower states, in the DFT code, 11 runs (65 atoms): 1,196 to 12,349 s each on 16 vCPUs (AMD EPYC, AMD EPYC 9755, AMD EPYC 9R45, Intel Xeon).", "r²SCAN+rVV10 single points that steer the search in the DFT code, 14 runs (65 atoms): 210 to 1,584 s each on 16 vCPUs (AMD EPYC, Intel Xeon, Intel Xeon 6975P-C, Intel Xeon Platinum 8259CL).", "r²SCAN+rVV10 points that settle a saddle, and its search for lower states, in the DFT code (65 atoms): 101 s on one H100.", "RPBE relaxation of a bulk metal in the DFT code (2 atoms): 8 s on 8 vCPUs (AMD EPYC).", "RPBE relaxation of a clean slab, 2 runs (64 atoms): 50 to 168 s each on 16 vCPUs (AMD EPYC).", "RPBE single point of a clean slab, with the search for lower states, in the DFT code (64 atoms): 189 s on 16 vCPUs (AMD EPYC).", "RPBE states of a free atom in the DFT code (1 atoms): 11 s on 8 vCPUs (AMD EPYC).", "RPBE points that settle a minimum, and its search for lower states, in the DFT code, 2 runs (65 atoms): 388 to 589 s each on 16 vCPUs (AMD EPYC, Intel Xeon).", "RPBE points that settle a saddle, and its search for lower states, in the DFT code (65 atoms): 380 s on 16 vCPUs (AMD EPYC).", "PBEsol points that settle a minimum, and its search for lower states, in the DFT code (65 atoms): 40 s on one H100.", "RPBE points that settle a minimum, and its search for lower states, in the DFT code (65 atoms): 44 s on one H100."]}